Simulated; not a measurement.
{"series": "Core levels after adsorption of the β-diketones on hydroxylated α-Al₂O₃(0001), with 15.3 bridging OH per nm²", "what_changes": "the end groups", "about": "These values are gathered from the members' own records, and the series may have further members that aren't given here. A pair of members is compared in the methods that have both. The methods disagree on it if two put it in opposite orders, each by more than any stated margin, and it's otherwise too close to tell if one is within that margin. Signs are counted likewise. A percentage is null where the mean size is within the margin. Agreement between methods doesn't show that they're right.", "quantities": [{"quantity": "O 1s binding energy from the clean face's vacuum level, in eV", "methods_and_checks": ["Plane-wave PAW DFT in VASP 6.6.1, as the difference of total energies with and without a core hole, corrected on a surface for the hole's periodic images. Each functional takes the same structure, which r²SCAN+rVV10 in our DFT code relaxed, mostly from a learned potential's proposal. Each element's binding energies are tied to one measured line, so the functionals' agreement on their size shows little, and it's their changes between members that test them. The runs have a frozen core, and on our test molecules r²SCAN's 2p shifts of Al, Si, P and S were on average 6 to 7% larger than all-electron PySCF's, by up to 0.6 eV, and some metals' were off by as large a share or more. A small shift whose initial- and final-state parts nearly cancel can be off by a larger one. A member with unlike atoms of an element gives the sort that its note names. Unless the quantity names an element, that atom can be of another element from one member to the next, as the one that binds comes first. Outside metals each face has its own zero, its vacuum level, so a change of binding energy between faces includes that of their potentials, and spectra wouldn't show it as it stands. Members can differ in their site and coverage, and their own records have the known errors."], "members": [{"member": "Hacac", "note": "1s of O in Hacac (which has no bond to the surface), bonded to C; its own record has a doubt. Its energy was slow to settle, probably as electrons drifted into a level that the hole pulls down, so every functional's value may include some or all of that transfer.", "HSE06": 536.43, "PBEsol": 536.49}, {"member": "Hhfac", "note": "1s of O in Hhfac (which has no bond to the surface), bonded to C; its own record has a doubt; its sort is unchecked against measurements. Its energy was slow to settle, probably as electrons drifted into a level that the hole pulls down, so every functional's value may include some or all of that transfer. Its values, but for PBEsol's, are from a second start, which stops sooner, with less transfer of electrons, and where a transfer is real the first may be the better.", "HSE06": 537.48, "PBEsol": 537.3}, {"member": "Hthd", "note": "1s of O in Hthd (which has no bond to the surface), bonded to C; its sort is unchecked against measurements", "r²SCAN": 536.48, "PBEsol": 536.55}]}, {"quantity": "shift of the named atom's line from the free molecule's, in eV", "methods_and_checks": ["Plane-wave PAW DFT in VASP 6.6.1, as the difference of total energies with and without a core hole, corrected on a surface for the hole's periodic images. Each functional takes the same structure, which r²SCAN+rVV10 in our DFT code relaxed, mostly from a learned potential's proposal. Each element's binding energies are tied to one measured line, so the functionals' agreement on their size shows little, and it's their changes between members that test them. The runs have a frozen core, and on our test molecules r²SCAN's 2p shifts of Al, Si, P and S were on average 6 to 7% larger than all-electron PySCF's, by up to 0.6 eV, and some metals' were off by as large a share or more. A small shift whose initial- and final-state parts nearly cancel can be off by a larger one. A member with unlike atoms of an element gives the sort that its note names. Unless the quantity names an element, that atom can be of another element from one member to the next, as the one that binds comes first. Outside metals each face has its own zero, its vacuum level, so a change of binding energy between faces includes that of their potentials, and spectra wouldn't show it as it stands. Members can differ in their site and coverage, and their own records have the known errors."], "members": [{"member": "Hacac", "note": "1s of O in Hacac (which has no bond to the surface), bonded to C; counted from free Hacac's O bonded to C; its own record has a doubt. Its energy was slow to settle, probably as electrons drifted into a level that the hole pulls down, so every functional's value may include some or all of that transfer.", "HSE06": -0.75, "PBEsol": -0.84}, {"member": "Hhfac", "note": "1s of F in Hhfac (which has no bond to the surface), bonded to C; counted from free Hhfac's F bonded to C (the mean of 6 such atoms, at 694.49 eV in r²SCAN, which lie from 694.41 to 694.63); its own record has a doubt; its sort is unchecked against measurements. Its energy was slow to settle, probably as electrons drifted into a level that the hole pulls down, so every functional's value may include some or all of that transfer. Its values, but for PBEsol's, are from a second start, which stops sooner, with less transfer of electrons, and where a transfer is real the first may be the better.", "HSE06": -0.97, "PBEsol": -1.06}, {"member": "Hthd", "note": "1s of O in Hthd (which has no bond to the surface), bonded to C; counted from free Hthd's O bonded to C; its sort is unchecked against measurements", "r²SCAN": -0.49, "HSE06": -0.49, "PBEsol": -0.53}]}, {"quantity": "C 1s binding energy from the clean face's vacuum level, in eV", "methods_and_checks": ["Plane-wave PAW DFT in VASP 6.6.1, as the difference of total energies with and without a core hole, corrected on a surface for the hole's periodic images. Each functional takes the same structure, which r²SCAN+rVV10 in our DFT code relaxed, mostly from a learned potential's proposal. Each element's binding energies are tied to one measured line, so the functionals' agreement on their size shows little, and it's their changes between members that test them. The runs have a frozen core, and on our test molecules r²SCAN's 2p shifts of Al, Si, P and S were on average 6 to 7% larger than all-electron PySCF's, by up to 0.6 eV, and some metals' were off by as large a share or more. A small shift whose initial- and final-state parts nearly cancel can be off by a larger one. A member with unlike atoms of an element gives the sort that its note names. Unless the quantity names an element, that atom can be of another element from one member to the next, as the one that binds comes first. Outside metals each face has its own zero, its vacuum level, so a change of binding energy between faces includes that of their potentials, and spectra wouldn't show it as it stands. Members can differ in their site and coverage, and their own records have the known errors."], "members": [{"member": "Hacac", "note": "1s of C in Hacac (which has no bond to the surface), bonded to O and 2 C; its own record has a doubt. Its energy was slow to settle, probably as electrons drifted into a level that the hole pulls down, so every functional's value may include some or all of that transfer. Its values, but for PBEsol's, are from a second start, which stops sooner, with less transfer of electrons, and where a transfer is real the first may be the better.", "HSE06": 292.22, "PBEsol": 291.83}, {"member": "Hthd", "note": "1s of C in Hthd (which has no bond to the surface), bonded to O and 2 C; its own record has a doubt; its sort is unchecked against measurements. Its energy was slow to settle, probably as electrons drifted into a level that the hole pulls down, so every functional's value may include some or all of that transfer. Its values, but for PBEsol's, are from a second start, which stops sooner, with less transfer of electrons, and where a transfer is real the first may be the better.", "HSE06": 292.16, "PBEsol": 291.84}]}]}